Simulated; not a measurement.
{"film": "amorphous In–Ga–Zn oxide (In:Ga:Zn = 1:3:6)", "defect": "one F in place of an O", "method": "Plane-wave PAW DFT in our DFT code, at the one k-point (¼, ¼, ¼) and at the film's own fixed lattice. r²SCAN found the structures, with the middle of a smooth cutoff at 330 eV in the searches and then at 540 eV. HSE06, DD-PBE0 and HISS are single points at those structures, at 510 eV. DD-PBE0 has 1/ε∞ = 0.288 of exact exchange, by the film's calculated ε∞, and HISS is a double range-separated hybrid. An even number of electrons was relaxed without spin, and then tested for a lower magnetic state in r²SCAN, but not in the hybrids. \"HSE06, relaxed\" is no single point, but has each structure converged again in HSE06. At each charge DFT relaxed starting structures about the site. Where a first round of those gave a form of the wanted sort, with an even number of electrons, a learned potential proposed more. The lowest form of that sort was taken, which needn't be the lowest in the cell. Where hops were searched, it then settled, step by step, into any lower minimum that it reaches with its charge kept, either over less than 0.2 eV or, if that minimum is no hop away, by a way no higher than its lowest hop. The film wasn't annealed about it. At +1 it's the ion F⁻ at the chosen O's site, or within 2.5 Å of it. At −1, r²SCAN searched for a form that traps two further electrons on metals, of which one lies within 4.2 Å of that site or of the ion. Where there is none, or the level (+1/−1) lies over the conduction edge, it's a shallow donor as far as this search shows, and any such trap is at most metastable. Its starts had the ion at or beside its site, so that form and level are for an ion that has had no time to diffuse away. Parting into a neutral vacancy and a distant ion is often lower, and is estimated apart, where both were calculated. That adds the vacancy's formation energy to that of the added ion that is its cell's lowest in r²SCAN, with no interaction or barrier. Charge 0 wasn't searched, since all three traps of one electron that we tested gave it to the band in a larger cell. A formation energy has the Fermi level at the same method's conduction edge, counts F from ½F₂ and O from ½O₂ at rest, and has Kumagai and Oba's correction for a charge's images. A level (q/q′) is the Fermi level at which those charges' lowest forms tie. Unless they say otherwise, levels are counted from the same method's conduction edge in the perfect cell, with its atoms at rest, so a positive one is in the band. The valence edge is that cell's highest filled level, and a level under it means that the holes would rather be in the band. Two charges' forms may lie at different places, and what is calculated from both then includes the energy of that move. A site that has no such form, as one that traps nothing, has no value. Two sites that lead to one form count once. Each quantity is over the sites that have it in all the methods shown, if there are at least four, and a method that lacks over a fifth of its sites isn't shown. Any groups are by the metals about the defect's anion, or for a level or a filling about the O that was taken out.", "film's_making": "The film is modelled by 8 cubic, periodic and stoichiometric cells of 154 atoms, with no surface and no hydrogen of their own. A learned potential cooled each from a melt, at 10 K/ps from 1,900 to 700 K, at no pressure. r²SCAN relaxed the cells to zero pressure, though a cube keeps a shear stress of about 1 GPa, and aged them: it put a vacancy (neutral, and +2) or a proton at each O, or a hydride beside each metal atom, relaxed, undid that and relaxed again, and kept any form that was over 0.04 eV lower with no O–O or metal–metal bond. A wider search can still find lower ones. A sputtered or ALD film isn't made so, and its structure may differ.", "known_errors": {"levels": "At 30 sites of ten such defects in three compositions, r²SCAN's search was repeated with up to twice the starts and other random shakes. Of their 55 forms, 51 kept their energy within 0.05 eV. The other four differed by 0.3 to 0.5 eV (20 to 35% of r²SCAN's mean gap), two each way, so a search can miss a lower form. The two that fell were among the five traps beside F or Cl, so the level (+1/−1) may well be too high, there by 0.15 eV. In cells four times as large, relaxed again in r²SCAN at the lower cutoff and with no new search, 55 formation energies moved by 0.13 eV, and 39 levels by 0.12 (root mean squares; both about 9% of that gap). Those of charged added O, of two holes and of two trapped electrons moved by up to 0.5. At the same structures, 16 r²SCAN levels differed in VASP by 0.04 eV, and 47 formation energies by 0.08 (root mean squares; 3 and 6% of that gap). From each method's conduction edge, 27 two-electron levels of added O, and of N, F or Cl in an O's place, lay on average 0.60 eV higher in r²SCAN than in the RPA with G₀W₀'s edge, and 0.42 higher in HSE06 (20 and 14% of G₀W₀'s gap). DD-PBE0's and HISS's differed from the RPA's by 2 and 4% of it (root mean squares)."}, "lab_check": {"levels": "No energy or level of this defect in an amorphous film was compared with a measurement, so those and their trends with composition are unchecked. In crystals, the enthalpies of making ZnF₂ and GaF₃ from their metals' oxides and F₂, with O₂ given off, were compared with measured ones, at 298 K and with r²SCAN's harmonic modes. HSE06's were 2.5% off (0.05 eV for each F; a root mean square), within our bar of 0.2 eV, r²SCAN's and DD-PBE0's 3%, and HISS's 6%. In crystalline In₂O₃ and ZnO, r²SCAN's search found no form that traps further electrons. That agrees with measured films of In₂O₃ and (Mg,Zn)O, in which F is a shallow donor, though most of their F gives no carrier. HSE06's gap of amorphous InGaZnO₄ is 21% under measured ones, and DD-PBE0's and HISS's are 8 to 9% over."}, "density_g/cm³": 5.44, "sites": "16 in 8 cells, each an O that was chosen at random, apart from its cell's others", "of_which_are_in_a_lower_form_of_their_cell,_to_which_the_defect_led,_and_needn't_be_typical": 1, "of_which_had_their_hops_searched,_and_so_could_settle_lower": 16, "mean_gap_eV": {"r²SCAN": 1.45, "HSE06": 2.64, "DD-PBE0": 3.71, "HISS": 3.54, "HSE06, relaxed": 2.68}, "sites_with_a_form_from_r²SCAN's_search,_by_charge": {"+1": 16, "−1": 16}, "sites_with_both_even_charges,_by_the_stablest_at_the_conduction_edge": {"r²SCAN": {"+1": 16}, "HSE06": {"+1": 16}, "DD-PBE0": {"+1": 10, "−1": 6}, "HISS": {"+1": 14, "−1": 2}, "HSE06, relaxed": {"+1": 16}}, "the level (+1/−1) from the conduction edge, in eV": {"sites": 16, "mean": {"r²SCAN": 0.73, "HSE06": 0.52, "DD-PBE0": 0.09, "HISS": 0.25, "HSE06, relaxed": 0.49}, "standard_deviation": {"r²SCAN": 0.21, "HSE06": 0.2, "DD-PBE0": 0.2, "HISS": 0.2, "HSE06, relaxed": 0.2}, "least": {"r²SCAN": 0.38, "HSE06": 0.17, "DD-PBE0": -0.26, "HISS": -0.09, "HSE06, relaxed": 0.15}, "most": {"r²SCAN": 1.3, "HSE06": 1.07, "DD-PBE0": 0.65, "HISS": 0.81, "HSE06, relaxed": 1.05}, "HSE06's_mean_by_the_metals": {"GaZn3": "0.75 at 4 sites", "InGaZn2": "0.46 at 3 sites"}, "note": "At 11 of the 16 the trap is shallow in r²SCAN, and a larger cell may not hold it."}, "the formation energy at charge +1, in eV": {"sites": 16, "mean": {"r²SCAN": -0.84, "HSE06": -0.58, "DD-PBE0": -0.15, "HISS": -0.23, "HSE06, relaxed": -0.55}, "standard_deviation": {"r²SCAN": 0.3, "HSE06": 0.31, "DD-PBE0": 0.31, "HISS": 0.3, "HSE06, relaxed": 0.31}, "least": {"r²SCAN": -1.39, "HSE06": -1.15, "DD-PBE0": -0.72, "HISS": -0.81, "HSE06, relaxed": -1.13}, "most": {"r²SCAN": -0.21, "HSE06": 0.07, "DD-PBE0": 0.51, "HISS": 0.42, "HSE06, relaxed": 0.09}, "HSE06's_mean_by_the_metals": {"GaZn2": "-0.47 at 5 sites", "Zn3": "-0.72 at 4 sites"}}, "the formation energy at charge −1, in eV": {"sites": 16, "mean": {"r²SCAN": 0.63, "HSE06": 0.45, "DD-PBE0": 0.03, "HISS": 0.27, "HSE06, relaxed": 0.42}, "standard_deviation": {"r²SCAN": 0.37, "HSE06": 0.39, "DD-PBE0": 0.41, "HISS": 0.46, "HSE06, relaxed": 0.39}, "least": {"r²SCAN": -0.28, "HSE06": -0.56, "DD-PBE0": -1.01, "HISS": -0.86, "HSE06, relaxed": -0.58}, "most": {"r²SCAN": 1.32, "HSE06": 1.18, "DD-PBE0": 0.86, "HISS": 1.36, "HSE06, relaxed": 1.15}, "HSE06's_mean_by_the_metals": {"GaZn": "0.55 at 3 sites", "GaZn2": "0.69 at 3 sites", "Zn3": "0.51 at 3 sites"}, "note": "At 11 of the 16 the trap is shallow in r²SCAN, and a larger cell may not hold it."}, "the Fermi level at which the ion at charge +1 would take two electrons and part into a neutral vacancy and a distant ion, from the conduction edge, in eV": {"sites": 14, "mean": {"r²SCAN": 0.53, "HSE06": 0.32, "DD-PBE0": -0.11, "HISS": 0.04, "HSE06, relaxed": 0.29}, "standard_deviation": {"r²SCAN": 0.23, "HSE06": 0.24, "DD-PBE0": 0.24, "HISS": 0.26, "HSE06, relaxed": 0.24}, "least": {"r²SCAN": 0.15, "HSE06": -0.09, "DD-PBE0": -0.54, "HISS": -0.46, "HSE06, relaxed": -0.12}, "most": {"r²SCAN": 0.86, "HSE06": 0.66, "DD-PBE0": 0.21, "HISS": 0.34, "HSE06, relaxed": 0.63}, "note": "At 1 of the 14 the vacancy is shallow in r²SCAN."}, "the energy of filling the same site's vacancy from ½F₂, from charge 0 to +1, with electrons at the conduction edge, in eV": {"sites": 14, "mean": {"r²SCAN": -4.61, "HSE06": -4.2, "DD-PBE0": -3.85, "HISS": -4.29, "HSE06, relaxed": -4.17}, "standard_deviation": {"r²SCAN": 0.34, "HSE06": 0.35, "DD-PBE0": 0.35, "HISS": 0.37, "HSE06, relaxed": 0.35}, "least": {"r²SCAN": -5.24, "HSE06": -4.85, "DD-PBE0": -4.46, "HISS": -4.72, "HSE06, relaxed": -4.81}, "most": {"r²SCAN": -3.97, "HSE06": -3.56, "DD-PBE0": -3.17, "HISS": -3.49, "HSE06, relaxed": -3.5}}, "the energy of filling the same site's vacancy from ½F₂, from charge +2 to +1, with electrons at the conduction edge, in eV": {"sites": 13, "mean": {"r²SCAN": -4.56, "HSE06": -4.63, "DD-PBE0": -5.15, "HISS": -5.29, "HSE06, relaxed": -4.65}, "standard_deviation": {"r²SCAN": 0.27, "HSE06": 0.32, "DD-PBE0": 0.34, "HISS": 0.41, "HSE06, relaxed": 0.32}, "least": {"r²SCAN": -5.19, "HSE06": -5.36, "DD-PBE0": -5.89, "HISS": -6.12, "HSE06, relaxed": -5.38}, "most": {"r²SCAN": -4.14, "HSE06": -4.13, "DD-PBE0": -4.64, "HISS": -4.74, "HSE06, relaxed": -4.14}}}